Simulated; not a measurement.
{"title": "Dissociative adsorption, on bare Ag(111): W(CO)₆ dissociates at its bond to CO", "sort": "dissociative adsorption", "process": "Steps of this sort occur in chemical vapour and atomic layer deposition. These molecules and this surface are one of many combinations that were calculated for comparison, and need not be a working process.", "equation": "W(CO)₆ → W(CO)₅* + CO*", "notation": "A star marks what is bound to the surface. CO is carbonyl.", "surface": "bare Ag(111)", "molecules": ["W(CO)₆, hexacarbonyltungsten"], "series": [{"series": "on several surfaces: W(CO)₆ dissociates at its bond to CO", "what_changes": "the surface", "here": "bare Ag(111)"}, {"series": "on bare Ag(111): WL₆ dissociates at its bond to L", "what_changes": "the ligand L", "here": "CO"}], "method": {"slab": "The slab was cut from the bulk crystal, with 4 atomic layers. The lowest 2 are held at the bulk's places. The cell has r²SCAN+rVV10's own lattice constants. For this record DFT relaxed all but the 32 held atoms of the slab's 64 (Ag₆₄), in a periodic cell of 11.53 by 11.53 Å at 120° (1.15 nm²) that is 27.5 Å high.", "dft": "Plane-wave PAW DFT in our DFT code, with a cutoff of 540 eV (around which the plane waves fade out), a 4×4 mesh of k-points shifted from Γ by 0.5 and 0.5 of a step, Gaussian smearing of 0.2 eV and a dipole correction. Each gas is one molecule in a box, at the same cutoff. Structures were converged on r²SCAN+rVV10's own forces, to 0.03 eV/Å unless a doubt says otherwise, by our optimiser, in which a learned potential only chooses the next point. Each energy is then a single point with a search for lower electronic states, magnetic ones included. The values in rev-vdW-DF2 and RPBE are such single points on r²SCAN+rVV10's structures, and not those methods' own minima or saddles. RPBE has no dispersion term, so can put a state that dispersion binds, as it does a large adsorbed molecule, far too high.", "search": "Paths were searched with the potential PET-MAD (PET-MAD-S 1.6, learned from r²SCAN without spin), with D3(BJ) added. From 6 choices of reacting atoms it relaxed 207 poses with the bonds half made, tried to climb from 35 of them to saddles, and drove the bonds from 20 other starts, and found 44 paths, repeats included. The choices were of these sorts: over one Ag atom; with the molecule's W brought to an Ag atom bonded to nine Ag, and its C to an Ag atom bonded to nine Ag; with only the ligand brought to an Ag atom bonded to nine Ag. A second learned potential made 151 further searches for saddles and relaxed 200 poses of the adsorbed gas. 9 of the lowest paths were then tried in DFT. The record gives one that runs downhill from the gas if there is one, and otherwise the lowest, preferring those without side reactions. Each saddle has a negative curvature in DFT, and was followed down on both sides. A lower path, or another reaction altogether, may exist. Any barrier between the gas and the path's start wasn't searched for in DFT.", "zero_point_terms": "They are harmonic, from the vibrations of 14 atoms at and around the reacting bonds, with all the others held. Each is for r²SCAN+rVV10's own states, and needn't suit a method whose value is between others.", "warnings": "The optimiser's points go through the program's interface for dynamics, which can warn of a trajectory's energy whenever the search jumps to an unrelated structure. A real change of electronic state at a given structure shows against its single point, and is then listed as a doubt."}, "known_errors": ["This sort of step missed our check against measurements. Against 10 barriers from the gas to the dissociation of H₂, CH₄ and NH₃ on elemental metals, derived from experiments, r²SCAN+rVV10 was off by 0.34 eV on average (55% of their mean size), and too low in 9. Of 24 differences over 0.3 eV between those cases, r²SCAN+rVV10 had the right sign in 24, and was off by 0.26 eV (35%) on average. Most of the references are for a rigid face, where ours relaxes. That of H₂ on Ru is on the way in from the gas, where ours is a later saddle. No precursor was checked.", "In 97 random steps of this kind, searched with one potential, a second search with twice the tries found a path more than 0.1 eV lower, or one with no barrier, in 16, where barriers averaged 0.9 eV. Three slower ones hadn't ended, and neither search can find a mechanism that wasn't among its routes.", "On our structures, mostly of non-metals, VASP's single points repeated 133 of r²SCAN+rVV10's barriers to 0.008 eV on average (1% of their mean size), and 159 reaction energies to 0.012 eV (1%). A finer k-mesh moved such values by under 0.01 eV on average (under 1%), and by 0.17 eV at most.", "Energies are electronic ones, extrapolated to no smearing, with no zero-point, thermal or entropy terms and no spin–orbit coupling. They hold for this slab and coverage, and the slab's size wasn't varied for this case."], "reacting_bonds": {"site_and_mechanism": "over one Ag atom", "bonds_to_break": ["W65–C68"], "pairs_that_the_search_drew_together": ["W65–Ag53", "C68–Ag53"]}, "outcome": "One saddle was found on the path.", "values": [{"quantity": "barrier", "definition": "The energy of the saddle less that of intermediate 1.", "eV": {"r²SCAN+rVV10": 0.85, "rev-vdW-DF2": 1.04, "RPBE": 1.95}, "agreement": "The slab's 2 methods with dispersion span 0.19 eV, or 22% of r²SCAN+rVV10's value.", "zero_point_term_to_add_eV": {"r²SCAN+rVV10": -0.04}}, {"quantity": "saddle's energy from the gas", "definition": "The energy of the saddle less that of the reactants apart. It's negative where the saddle lies below the gas's level.", "eV": {"r²SCAN+rVV10": 0.4, "rev-vdW-DF2": 0.77, "RPBE": 2.31}, "agreement": "The slab's 2 methods with dispersion agree on the sign, and span 0.37 eV, or 92% of r²SCAN+rVV10's value. RPBE, without dispersion, has the same sign as r²SCAN+rVV10.", "zero_point_term_to_add_eV": {"r²SCAN+rVV10": -0.04}}, {"quantity": "reverse barrier", "definition": "The energy of the saddle less that of the path's end.", "eV": {"r²SCAN+rVV10": 1.01, "rev-vdW-DF2": 0.87, "RPBE": 0.7}, "agreement": "The slab's 2 methods with dispersion span 0.14 eV, or 14% of r²SCAN+rVV10's value.", "zero_point_term_to_add_eV": {"r²SCAN+rVV10": 0.01}}, {"quantity": "largest rise", "definition": "Each method's own largest rise from one state to a later one, between the reactants and the products, among the states that it calculated. In r²SCAN+rVV10 it's from intermediate 1 to the saddle.", "eV": {"r²SCAN+rVV10": 0.85, "rev-vdW-DF2": 1.04, "RPBE": 2.31}, "agreement": "The slab's 2 methods with dispersion span 0.19 eV, or 22% of r²SCAN+rVV10's value.", "zero_point_term_to_add_eV": {"r²SCAN+rVV10": -0.04}}, {"quantity": "adsorption energy", "definition": "The energy of intermediate 1 less that of the reactants apart. It's negative where the gas binds, before it reacts. Only places near the reacting sites were searched.", "eV": {"r²SCAN+rVV10": -0.46, "rev-vdW-DF2": -0.27, "RPBE": 0.36}, "agreement": "The slab's 2 methods with dispersion agree on the sign, and span 0.19 eV, or 41% of r²SCAN+rVV10's value. RPBE, without dispersion, has the opposite sign to r²SCAN+rVV10.", "zero_point_term_to_add_eV": {"r²SCAN+rVV10": 0.0}}, {"quantity": "reaction energy", "definition": "The energy of the path's end less that of the reactants apart. It's negative where the step releases energy. The product is the minimum in which this path ends, and may not be the lowest.", "eV": {"r²SCAN+rVV10": -0.61, "rev-vdW-DF2": -0.11, "RPBE": 1.61}, "agreement": "The slab's 2 methods with dispersion agree on the sign, and span 0.50 eV, or 82% of r²SCAN+rVV10's value. RPBE, without dispersion, has the opposite sign to r²SCAN+rVV10.", "zero_point_term_to_add_eV": {"r²SCAN+rVV10": -0.06}}, {"quantity": "reaction energy to the lowest product found", "definition": "The same equation's energy, to the lowest product of a separate search over sites and conformers, which a learned potential proposed and DFT relaxed. No path to that product was calculated. This case's series take this value. Its route or site, before it relaxed: over one Ag atom. In it W65 is bonded to C76, C68, C70, C74, C72, Ag52, Ag51 and Ag56; C66 is bonded to O67 and Ag54.", "eV": {"r²SCAN+rVV10": -0.72, "rev-vdW-DF2": -0.23, "RPBE": 1.38}, "agreement": "The slab's 2 methods with dispersion agree on the sign, and span 0.49 eV, or 68% of r²SCAN+rVV10's value. RPBE, without dispersion, has the opposite sign to r²SCAN+rVV10."}], "rate_constants": {"about": "log₁₀ of rates in s⁻¹ over one saddle at one site, by harmonic transition-state theory. Each takes its method's energies, and r²SCAN+rVV10's quantum vibrations of the atoms that the zero-point terms cover, with those under 50 cm⁻¹ raised to that. The spread is that of the methods with dispersion. It isn't the whole error, since tunnelling, other paths, anharmonic motion and the other atoms' entropy are left out. None is given where a barrier is too low for the theory, or from a molecule that the method binds by under 3kT. They haven't been checked against measurements, and aren't rates of growth or etching.", "tables": [{"of": "From the gas over the saddle. It's for a free site and an ideal gas at 1 Torr, and holds while adsorbed molecules mostly desorb again. None is given where they would mostly fill the site.", "rates": [{"celsius": 100, "log10_per_second": {"r²SCAN+rVV10": -5.3, "rev-vdW-DF2": -10.3, "RPBE": -31.2}, "spread_in_decades": 5.0}, {"celsius": 200, "log10_per_second": {"r²SCAN+rVV10": -4.1, "rev-vdW-DF2": -8.0, "RPBE": -24.5}, "spread_in_decades": 3.9}, {"celsius": 300, "log10_per_second": {"r²SCAN+rVV10": -3.3, "rev-vdW-DF2": -6.5, "RPBE": -20.1}, "spread_in_decades": 3.2}, {"celsius": 400, "log10_per_second": {"r²SCAN+rVV10": -2.7, "rev-vdW-DF2": -5.4, "RPBE": -17.0}, "spread_in_decades": 2.7}]}, {"of": "From intermediate 1 over the saddle. The molecule can desorb instead, so this doesn't rank gases by how readily they react.", "rates": [{"celsius": 100, "log10_per_second": {"r²SCAN+rVV10": 1.0, "rev-vdW-DF2": -1.5, "RPBE": null}, "spread_in_decades": 2.5}, {"celsius": 200, "log10_per_second": {"r²SCAN+rVV10": 3.4, "rev-vdW-DF2": 1.4, "RPBE": null}, "spread_in_decades": 2.0}, {"celsius": 300, "log10_per_second": {"r²SCAN+rVV10": 4.9, "rev-vdW-DF2": 3.2, "RPBE": null}, "spread_in_decades": 1.7}, {"celsius": 400, "log10_per_second": {"r²SCAN+rVV10": 5.9, "rev-vdW-DF2": 4.6, "RPBE": null}, "spread_in_decades": 1.3}]}, {"of": "Backwards from the path's end over the saddle.", "rates": [{"celsius": 100, "log10_per_second": {"r²SCAN+rVV10": -2.0, "rev-vdW-DF2": -0.2, "RPBE": 2.2}, "spread_in_decades": 1.8}, {"celsius": 200, "log10_per_second": {"r²SCAN+rVV10": 0.9, "rev-vdW-DF2": 2.3, "RPBE": 4.2}, "spread_in_decades": 1.4}, {"celsius": 300, "log10_per_second": {"r²SCAN+rVV10": 2.8, "rev-vdW-DF2": 4.0, "RPBE": 5.5}, "spread_in_decades": 1.2}, {"celsius": 400, "log10_per_second": {"r²SCAN+rVV10": 4.1, "rev-vdW-DF2": 5.1, "RPBE": 6.4}, "spread_in_decades": 1.0}]}]}, "notes": ["Where two minima follow each other on the path, the saddle between them wasn't located. They can differ in conformation or in bonding."], "states": {"about": "All of these are r²SCAN+rVV10's, unless a key names another method. An atom's number is its place in the cell, and a bonded neighbour is any atom within about 1.3 times the sum of the covalent radii, which at a saddle can be a mere contact. Energies count from the surface before the step, with any arriving gas far away. An imaginary wavenumber is from DFT's curvature along a direction that the optimiser's model gave, so its size is a lower limit. Stiff vibrations are the harmonic ones above 1300 cm⁻¹, of the atoms around the reacting bonds alone. Where a molecule has no bound empty level, its LUMO is a state of its box. A d band's centre is taken from 10 eV below the Fermi level to 5 eV above. The dipole is the whole cell's, and is positive where its positive end is on top.", "in_order": [{"state": "the surface before the step", "is": "a minimum", "bonded_neighbours_Å": {"Ag53": "9 Ag at 2.87 to 2.88"}, "bader_charges_e": {"Ag53": -0.02}, "work_function_eV": 4.51, "d_band_centres_from_the_fermi_level_eV": {"Ag53": -4.42}, "dipole_e_Å": 0.0}, {"state": "the arriving gas", "is": "a molecule of WC₆O₆", "lengths_Å": {"W65–C68": 2.05}, "stiff_vibrations_per_cm": [2039, 2039, 2040, 2065, 2066, 2168], "bonded_neighbours_Å": {"W65": "C76 2.05, C68 2.05, C72 2.05, C70 2.05, C74 2.05, C66 2.05", "C68": "O69 1.14, W65 2.05"}, "bader_charges_e": {"W65": 1.63, "C68": 0.9}, "homo_lumo_gap_eV": {"r²SCAN+rVV10": 3.86}}, {"state": "the path's start", "is": "a minimum", "energy_eV": -0.46, "lengths_Å": {"W65–C68": 2.05, "W65–Ag53": 4.78, "C68–Ag53": 3.89}}, {"state": "intermediate 1", "is": "a minimum", "energy_eV": -0.46, "lengths_Å": {"W65–C68": 2.05, "W65–Ag53": 4.83, "C68–Ag53": 3.86}, "stiff_vibrations_per_cm": [2014, 2016, 2044, 2059, 2060, 2160], "bonded_neighbours_Å": {"Ag53": "9 Ag at 2.87 to 2.89", "W65": "C70 2.05, C68 2.05, C66 2.05, C72 2.05, C76 2.05, C74 2.05", "C68": "O69 1.14, W65 2.05"}, "bader_charges_e": {"Ag53": -0.03, "W65": 1.63, "C68": 0.89, "sum over the atoms from the gas": -0.08}, "work_function_eV": 4.29, "dipole_e_Å": 0.15}, {"state": "the saddle", "is": "a saddle", "energy_eV": 0.4, "lengths_Å": {"W65–C68": 2.58, "W65–Ag53": 3.42, "C68–Ag53": 2.16}, "imaginary_wavenumber_per_cm": 130, "stiff_vibrations_per_cm": [1894, 1924, 1971, 2024, 2035, 2100], "bonded_neighbours_Å": {"Ag53": "C68 2.16, 9 Ag at 2.86 to 2.92", "W65": "C74 1.96, C76 2.03, C72 2.05, C70 2.05, C66 2.06, C68 2.58, Ag49 3.22", "C68": "O69 1.16, Ag53 2.16, W65 2.58"}, "bader_charges_e": {"Ag53": 0.07, "W65": 1.55, "C68": 0.9, "sum over the atoms from the gas": -0.3}, "work_function_eV": 4.76, "dipole_e_Å": -0.14, "other_bonds_since_the_reactants": "Ag49–W65 and Ag49–C66 formed"}, {"state": "the path's end", "is": "a minimum", "energy_eV": -0.61, "lengths_Å": {"W65–C68": 4.58, "W65–Ag53": 3.02, "C68–Ag53": 3.27}, "stiff_vibrations_per_cm": [1947, 1947, 1986, 1987, 2009, 2077], "bonded_neighbours_Å": {"Ag53": "9 Ag at 2.86 to 2.94, W65 3.02", "W65": "C74 1.97, C72 2.04, C76 2.04, C70 2.05, C66 2.05, Ag49 3.01, Ag52 3.01, Ag53 3.02", "C68": "O69 1.14, Ag57 2.28, Ag58 2.28"}, "bader_charges_e": {"Ag53": -0.02, "W65": 1.48, "C68": 0.97, "sum over the atoms from the gas": -0.48}, "work_function_eV": 5.09, "dipole_e_Å": -0.37, "other_bonds_since_the_reactants": "Ag49–W65, Ag52–W65, Ag57–C68 and Ag58–C68 formed"}]}, "structures": {"about": "Positions in Å of the reacting groups and the atoms that hold them, with the vacuum along +z. The slab is periodic in its plane, so two bonded atoms may be printed a cell apart. The minima and saddles are r²SCAN+rVV10's.", "the path's start": "Ag49 -0.01 6.66 13.04; Ag52 1.43 4.17 13.04; Ag53 2.87 6.66 13.04; Ag57 5.76 6.66 13.04; Ag58 4.31 9.16 13.04; W65 2.64 6.37 17.81; C66 1.26 7.37 16.67; O67 0.47 7.95 16.09; C68 4.21 7.03 16.67; O69 5.12 7.40 16.10; C70 2.43 4.67 16.68; O71 2.30 3.69 16.10; C72 2.83 8.03 18.98; O73 2.93 8.96 19.64; C74 1.11 5.71 19.01; O75 0.26 5.35 19.68; C76 3.97 5.38 19.00; O77 4.71 4.83 19.68", "the saddle": "Ag49 0.01 6.67 13.14; Ag52 1.44 4.18 13.09; Ag53 2.87 6.66 13.10; Ag57 5.77 6.65 13.00; Ag58 4.31 9.18 13.00; W65 1.25 5.98 16.03; C66 -0.73 6.34 15.57; O67 -1.87 6.47 15.69; C68 3.50 6.90 15.15; O69 4.33 7.37 15.80; C70 0.93 3.96 15.79; O71 0.69 2.84 15.90; C72 1.41 7.97 16.47; O73 1.45 9.08 16.77; C74 0.37 5.78 17.77; O75 -0.14 5.67 18.79; C76 2.84 5.37 17.13; O77 3.65 4.98 17.84", "the path's end": "Ag49 -0.03 6.66 13.09; Ag52 1.42 4.15 13.10; Ag53 2.84 6.64 13.10; Ag57 5.78 6.63 13.06; Ag58 4.30 9.19 13.06; W65 1.37 5.80 15.61; C66 -0.60 6.32 15.73; O67 -1.69 6.61 15.97; C68 5.27 8.04 14.78; O69 5.33 8.08 15.92; C70 0.83 3.83 15.73; O71 0.52 2.74 15.97; C72 1.88 7.76 15.83; O73 2.15 8.85 16.09; C74 1.30 5.76 17.58; O75 1.25 5.74 18.73; C76 3.32 5.25 15.84; O77 4.40 4.94 16.10"}, "run_times": ["search for the step's paths with the learned potential PET-MAD and D3(BJ) (77 atoms): 3,378 s on 16 vCPUs (AMD EPYC).", "first guesses at the step's saddles with the learned potential PET-MAD and D3(BJ) (77 atoms): 291 s on 16 vCPUs (AMD EPYC).", "searches for saddles and their ends with a learned potential, and not DFT, 3 runs (77 atoms): 27 to 95 s each on one shared H100.", "turning groups about their bonds, with no energies: 3 s on 4 vCPUs (Intel Xeon).", "relaxations with a learned potential, and not DFT, 2 runs (77 atoms): 33 to 39 s each on one shared H100.", "checks of the proposed structures with the learned potential PET-MAD and D3(BJ), 2 runs (77 atoms): 15 to 128 s each on 8 vCPUs (Intel Xeon).", "r²SCAN+rVV10 relaxation in our DFT code, with the learned potential PET-MAD choosing the steps, 9 runs (64 to 77 atoms): 115 to 983 s each on 32 vCPUs (AMD EPYC, Intel Xeon).", "r²SCAN+rVV10 single point in our DFT code, with a search for lower electronic states, 13 runs (64 to 77 atoms): 409 to 1,373 s each on 32 vCPUs (AMD EPYC, Intel Xeon).", "r²SCAN+rVV10 relaxation of a molecule in our DFT code, with the learned potential PET-MAD choosing the steps, 2 runs (13 atoms): 105 to 215 s each on 8 vCPUs (AMD EPYC).", "r²SCAN+rVV10 single point of a molecule in our DFT code, with a search for lower electronic states (13 atoms): 50 s on 8 vCPUs (AMD EPYC).", "r²SCAN+rVV10 search for saddles and their ends in our DFT code, with the learned potential PET-MAD choosing the steps (77 atoms): 24,036 s on 32 vCPUs (AMD EPYC).", "search for the lowest product with the learned potential PET-MAD and D3(BJ) (77 atoms): 337 s on 16 vCPUs (AMD EPYC).", "rev-vdW-DF2 single point in our DFT code, with a search for lower electronic states, 2 runs (64 to 77 atoms): 266 to 708 s each on 32 vCPUs (Intel Xeon).", "RPBE single point in our DFT code, with a search for lower electronic states, 2 runs (64 to 77 atoms): 302 to 695 s each on 32 vCPUs (Intel Xeon).", "rev-vdW-DF2 single point of a molecule in our DFT code, with a search for lower electronic states (13 atoms): 41 s on 8 vCPUs (AMD EPYC).", "RPBE single point of a molecule in our DFT code, with a search for lower electronic states (13 atoms): 24 s on 8 vCPUs (AMD EPYC).", "rev-vdW-DF2 single points on 3 structures in our DFT code, with a search for lower electronic states (77 atoms): 835 s on 32 vCPUs (AMD EPYC).", "RPBE single points on 3 structures in our DFT code, with a search for lower electronic states (77 atoms): 1,520 s on 32 vCPUs (Intel Xeon).", "r²SCAN+rVV10 force constants by finite differences in our DFT code, 4 runs (64 to 77 atoms): 263 to 8,072 s each on 32 vCPUs (AMD EPYC, Intel Xeon).", "r²SCAN+rVV10 force constants by finite differences in our DFT code (13 atoms): 570 s on 8 vCPUs (AMD EPYC)."]}